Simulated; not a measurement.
{"formula": "NiMn5O4(BO3)2", "space_group": "Pmc2_1", "property": "Bader charges", "method": {"name": "r²SCAN+U (U = 2.4 eV on Ni and 1.7 eV on Mn), with Bader's analysis of the density", "program": "our DFT code", "known_error": "In our tests on over 100 crystals, our DFT code's and VASP's mean charges of an element differed by 0.01 e in the median, and by about 0.3 e at most, in perchlorates, where our DFT code's match a calculation with all the electrons."}, "notes": ["Sites are numbered by element in the order of the structure's list, and are given only where an element's atoms differ by 0.05 e or more.", "A Bader charge is not an oxidation state: in a salt it's usually smaller, and in an alloy it also counts how the atoms share the space.", "Our own script averages the atoms' charges, and gives any maximum of the density on a bond between two like atoms of a non-metal or metalloid to those atoms.", "The remaining notes are on the crystal's structure and ground state.", "In our tests on oxides, the gap in r²SCAN with a U missed measured ones by 0.5 eV on average, and was about as often too wide as too narrow.", "r²SCAN+U can choose the wrong magnetic order, or give one to a crystal that really has none."], "caution": "The crystal's structure or ground state is in some doubt; see the notes after the results.", "values": {"mean_charges_e": {"Ni": 1.36, "Mn": 1.66, "B": 2.41, "O": -1.45}, "charges_of_unlike_sites_e": {"Mn1": 1.55, "Mn2": 1.57, "Mn3": 1.79, "Mn4": 1.59, "Mn5": 1.79, "O1": -1.28, "O2": -1.3, "O3": -1.23, "O4": -1.33, "O5": -1.57, "O6": -1.51, "O7": -1.57, "O8": -1.51, "O9": -1.57, "O10": -1.57}, "mean_basin_volumes_Å3": {"Ni": 8.9, "Mn": 8.9, "B": 1.6, "O": 12.6}}, "structure": {"cell": {"a": 3.023, "b": 9.395, "c": 12.841}, "sites": [["Ni", "2a", 0, 0.2521, 0], ["Mn", "2a", 0, 0.2424, 0.4466], ["Mn", "2a", 0, 0.2526, 0.7217], ["Mn", "2b", 0.5, 0.0038, 0.6044], ["Mn", "2b", 0.5, 0.2539, 0.2214], ["Mn", "2b", 0.5, 0.4894, 0.8434], ["B", "2b", 0.5, 0.0307, 0.8606], ["B", "2b", 0.5, 0.4781, 0.5824], ["O", "2a", 0, 0.1305, 0.5824], ["O", "2a", 0, 0.1329, 0.1393], ["O", "2a", 0, 0.3623, 0.8674], ["O", "2a", 0, 0.3732, 0.3038], ["O", "2b", 0.5, 0.1007, 0.767], ["O", "2b", 0.5, 0.1068, 0.9536], ["O", "2b", 0.5, 0.1173, 0.3621], ["O", "2b", 0.5, 0.3735, 0.0773], ["O", "2b", 0.5, 0.4005, 0.4912], ["O", "2b", 0.5, 0.4085, 0.6766]], "relaxed_in": "r²SCAN+U (U = 2.4 eV on Ni and 1.7 eV on Mn)", "starting_structure": "a calculated one from the Materials Project"}, "ground_state": {"method": "r²SCAN+U", "program": "our DFT code", "energy_above_hull_meV_per_atom": 12, "magnetic_order": "antiferromagnetic", "kind_of_order_is_decided_in_this_method": false}, "notes_on_the_results": {"notes": ["The remaining notes are on the crystal's structure and ground state.", "Another structure of this formula, one from the Materials Project in space group Pmc2_1, which starts out like the crystal and relaxes to a lower minimum, lies 9 meV per atom below the crystal.", "The magnetic order is undecided, since the lowest states are too close to rank with confidence.", "The gap depends on the order: in r²SCAN+U and on the same k-points, another state, with a net moment of 21.0 μB per formula unit, has a gap that is 0.16 eV narrower."]}, "run_times": {"this_property": ["Our DFT code, r²SCAN+U single point with Bader charges (36 atoms, 108 k-points, spin-polarised): 2.1 min on 16 vCPUs (AMD EPYC)."]}}